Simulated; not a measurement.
{"formula": "TaNb2S6", "space_group": "C2/m", "property": "Bader charges", "method": {"name": "r²SCAN+rVV10, with Bader's analysis of the density", "program": "our DFT code", "known_error": "In our tests on over 100 crystals, our DFT code's and VASP's mean charges of an element differed by 0.01 e in the median, and by about 0.3 e at most, in perchlorates, where our DFT code's match a calculation with all the electrons."}, "notes": ["A Bader charge is not an oxidation state: in a salt it's usually smaller, and in an alloy it also counts how the atoms share the space.", "Our own script averages the atoms' charges, and gives any maximum of the density on a bond between two like atoms of a non-metal or metalloid to those atoms.", "Electrons between the atoms, as in an electride, count as an atom's unless the density has a maximum there.", "The values leave out spin–orbit coupling."], "values": {"mean_charges_e": {"Ta": 2.1, "Nb": 1.76, "S": -0.94}, "mean_basin_volumes_Å3": {"Ta": 11.8, "Nb": 12.3, "S": 24.0}}, "structure": {"cell": {"a": 15.695, "b": 3.376, "c": 7.18, "beta": 108.56}, "sites": [["Ta", "2a", 0, 0, 0], ["Nb", "4i", 0.3258, 0, 0.6513], ["S", "4i", 0.1643, 0, 0.0849], ["S", "4i", 0.1635, 0, 0.5896], ["S", "4i", 0.4979, 0, 0.7508]], "relaxed_in": "r²SCAN+rVV10", "starting_structure": "a calculated one from the Alexandria database"}, "ground_state": {"method": "r²SCAN+rVV10", "program": "our DFT code", "energy_above_hull_meV_per_atom": 31, "magnetic_order": "none"}, "run_times": {"this_property": ["Our DFT code, r²SCAN+rVV10 single point with Bader charges (9 atoms, 525 k-points): 14 s on 16 vCPUs (AMD EPYC)."]}}